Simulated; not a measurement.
{"formula": "SrHfO3", "space_group": "Cmcm", "property": "surface energy and band edges", "of": {"face": "(1 1 0)", "terminations": ["2 O, with O at 0.96 Å beneath it as cut", "2 O, with O at 1.02 Å beneath it as cut"]}, "method": {"name": "r²SCAN on a slab, with HSE06 for the band edges that are marked so", "program": "dft", "known_error": "In our tests on ten faces, ionisation energies were on average 0.4 eV off in HSE06 and 0.8 in r²SCAN, and up to 1.1 and 1.7 too low (MgO), and seven faces' affinities 0.3 and 0.4 eV off on average, and up to 0.9 and 1.2; the surface energy is untested."}, "notes": ["The band edges are the crystal's own, and leave out the face's states in the gap, which either side may hold.", "The cut breaks 19.0 Sr–O (2.56 to 3.10 Å) and 8.5 Hf–O (2.08 Å) bonds per nm², besides 2.1 Sr–O (3.23 Å) contacts, for the two new faces together.", "The slab's two sides differ, so its energy and stress are their means, and any pair of numbers is in the order of the terminations.", "The slab is bare and stoichiometric. A learned potential (PET-OMat) chose its cut and starting positions, from which r²SCAN relaxed it, with its middle held. A reconstruction may have been missed.", "The values leave out spin–orbit coupling.", "The remaining notes are on the crystal's structure and ground state.", "The gap in r²SCAN is typically 20 to 30% too narrow, by our tests."], "values": {"mean_surface_energy_J_per_m2": 1.43, "ionisation_energy_eV": [6.44, 6.37], "electron_affinity_eV": [1.86, 1.79], "ionisation_energy_hse06_eV": [7.12, 7.04], "electron_affinity_hse06_eV": [1.51, 1.44], "filled_surface_states_above_valence_top_eV": 0.43, "mean_tensile_surface_stress_averaged_over_directions_N_per_m": 1.3, "outer_atoms_move_out_from_slab_middle_A": [{"O": -0.32}, {"O": -0.34}]}, "structure": {"cell": {"a": 8.13, "b": 8.225, "c": 8.183}, "sites": [["Sr", "4c", 0, 0.0065, 0.25], ["Sr", "4c", 0, 0.51, 0.25], ["Hf", "8d", 0.25, 0.25, 0], ["O", "8e", 0.2143, 0, 0], ["O", "8f", 0, 0.2832, 0.0434], ["O", "8g", 0.2053, 0.746, 0.25]], "relaxed_in": "r²SCAN", "starting_structure": "a calculated one from the Materials Project", "slab": {"atoms": 60, "thickness_A": 17.3, "surface_cell": {"a": 5.78, "b": 8.18, "gamma": 90.0}}}, "ground_state": {"method": "r²SCAN", "program": "dft", "energy_above_hull_meV_per_atom": 0, "magnetic_order": "none"}, "run_times": {"this_property": ["The learned potential PET-OMat, first guess at the structure, which DFT may not use (20 atoms): 8 s on 4 vCPUs (Intel Xeon).", "The learned potential PET-OMat, screening and relaxations of candidate slabs, 3 runs (at most 128 atoms): from 94 s (1 face) to 7.0 min (12 faces) on 16 vCPUs (Intel Xeon), summing to 10 min.", "r²SCAN single point, 9 runs (cell with vacuum): from 20 s (40 atoms, 16 k-points) to 47 s (100 atoms, 9 k-points) on 16 vCPUs (AMD EPYC), summing to 4.9 min.", "r²SCAN single point, 6 runs: from 11 s (20 atoms, 48 k-points) to 47 s (60 atoms, 4 k-points, cell with vacuum) on 4 vCPUs (AMD EPYC), summing to 2.8 min.", "r²SCAN relaxation in a fixed cell, 6 runs (cell with vacuum): from 21 s (40 atoms, 6 k-points, 6 steps) to 48 s (100 atoms, 4 k-points, 5 steps) on 16 vCPUs (AMD EPYC), summing to 3.2 min.", "r²SCAN single point with band energies, 3 runs (cell with vacuum): from 69 s (60 atoms, 16 k-points, bands at 24 k-points) to 1.9 min (100 atoms, 9 k-points, bands at 16 k-points) on 16 vCPUs (AMD EPYC), summing to 4.5 min.", "r²SCAN single point with band energies (20 atoms, 32 k-points, bands at 1 k-point): 9 s on 4 vCPUs (AMD EPYC).", "HSE06 single point with band energies (20 atoms, 32 k-points, bands at 1 k-point): 22 s on 16 vCPUs (AMD EPYC).", "HSE06 single point, 3 runs (cell with vacuum): from 68 s (40 atoms, 9 k-points) to 83 s (60 atoms, 4 k-points) on 16 vCPUs (AMD EPYC), summing to 3.9 min.", "Together these used 7.5 vCPU-hours.", "These runs were for 3 cuts of its faces together."]}}